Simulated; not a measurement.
{"formula": "Sr2Si", "space_group": "Pnma", "property": "point defect", "of": {"defect": "Ni on Sr's site", "site": ["Sr", "4c", 0.1506, 0.25, 0.5785]}, "method": {"name": "r²SCAN supercell at one k-point, searched from several starting structures in PBEsol, corrected for its size, and set against HSE06's band edges", "program": "VASP 6.6.1, with our DFT code for the band edges and the permittivity, and pydefect 0.10.1 for the correction", "known_error": "Twenty-nine levels of Ti to Cu, nearly all in tetrahedral semiconductors, were 0.2 eV from measured ones on average, but both in gaps of over 3.5 eV were 0.8 too high; formation energies were 0.5 eV off for Schottky and Frenkel pairs, nearly all in halides, and a like calculation of neutral oxygen vacancies was 0.8 eV off."}, "notes": ["Aligned by the mean electrostatic potential, HSE06's valence-band top lies 0.21 eV below r²SCAN's, and its conduction-band bottom 0.01 eV below r²SCAN's, whose gap is 0.62 eV with the supercell's settings. Unless it is said below, a deep level stays put while those edges move, so its depth changes by that edge's shift.", "An electron that might trap itself beside it wasn't sought. Only the nearest neighbours are listed, so longer bonds may be left out."], "caution": "Some of these results are doubtful; see the notes after them.", "values": {"host_band_gap_eV": 0.82, "stable_charges": [2, 0, -1], "further_charges_may_be_stable": true, "transition_levels": [{"charges": "+2/0", "above_valence_band_eV": 0.39, "below_conduction_band_eV": 0.43}, {"charges": "0/-1", "above_valence_band_eV": 0.52, "below_conduction_band_eV": 0.3}], "formation_energy_with_fermi_level_at_valence_band_top_eV": {"+2": 1.65, "+1": 2.09, "0": 2.43, "-1": 2.95, "-2": 3.84}, "formation_energy_with_fermi_level_in_mid_gap_eV": 2.43, "growth_for_these_energies": {"favours_the_defect": "most", "chemical_potentials_from_elements_at_0_K_eV": {"Ni": -0.38, "Sr": -0.11}, "in_equilibrium_with": ["solid SrNiSi (structure by analogy)"]}, "unpaired_electrons": {"+2": null, "0": 2, "-1": 1}, "capture_of_a_carrier": {"charge_before": 1, "captures": "hole", "zero_phonon_line_eV": 0.44, "relaxation_energy_eV": 0.14, "mean_phonon_energy_meV": 17, "huang_rhys_factor": 8.7, "classical_barrier_to_nonradiative_capture_eV": 0.15, "emission_peak_if_radiative_eV": 0.29, "emission_width_at_300_K_eV": 0.21}}, "structure": {"cell": {"a": 8.132, "b": 5.142, "c": 9.58}, "sites": [["Sr", "4c", 0.0187, 0.25, 0.1739], ["Sr", "4c", 0.1506, 0.25, 0.5785], ["Si", "4c", 0.2532, 0.25, 0.8985]], "relaxed_in": "r²SCAN", "starting_structure": "a measured one from the Crystallography Open Database"}, "ground_state": {"method": "r²SCAN", "program": "our DFT code", "energy_above_hull_meV_per_atom": 0, "magnetic_order": "none"}, "notes_on_the_results": {"notes": ["Charges from +2 to −2 were calculated, in a supercell of 48 atoms whose images lie 12.6 Å apart. There, at one mean-value k-point, away from Γ, VASP relaxed 31 defect structures with PBEsol, and then, with r²SCAN, the best at each charge that the defect held. A relaxation stops, often at its first step in the second functional, once it is predicted to gain under 4 meV more in the first or 8 meV in the second, and that gain is counted. One that runs out of steps may have up to 50 meV left. The size correction (after Kumagai and Oba) uses a static permittivity of 22 to 26 by axis. Of two sites it is on the one that is lowest at a charge of 0, by 0.30 eV in PBEsol. Its other charges were started only there, and on another site its levels may differ.", "The level (+2/0) takes more than one electron at once, but there the charge +1 lies 0.05 eV higher, so near that a negative U isn't shown.", "At a charge of 0, with two unpaired electrons and 74% of the atoms' spin on one Ni, it has 3 Si at 2.42 to 2.59 Å and 5 Sr at 3.33 to 3.79 Å, where Sr had 4 Si at 3.18 to 3.24 Å and 7 Sr at 3.76 to 3.86 Å (of which 2 Sr are now 4.16 Å away and 1 Si is now 4.26 Å away), and lies 0.9 Å off the site. At a charge of −1, with one unpaired electron and 87% of the atoms' spin on one Ni, it has 2 Si at 2.32 to 2.40 Å and 4 Sr at 2.85 to 3.83 Å, where Sr had 4 Si at 3.18 to 3.24 Å and 7 Sr at 3.76 to 3.86 Å (of which 3 Sr are now 4.02 to 4.79 Å away and 2 Si are now 4.01 to 4.19 Å away), and lies 1.2 Å off the site. At a charge of +2, with two unpaired electrons and 41% of the atoms' spin on one Ni, it has 3 Si at 2.21 to 2.55 Å and 5 Sr at 2.85 to 3.95 Å, where Sr had 4 Si at 3.18 to 3.24 Å and 7 Sr at 3.76 to 3.86 Å (of which 2 Sr are now 4.71 to 5.15 Å away and 1 Si is now 4.08 Å away), and lies 1.3 Å off the site, and one Si atom has moved 3.4 Å towards the defect's site, and two Si have formed a bond of 2.46 Å.", "At a charge of +1 the defect can capture a hole from the valence-band top, which frees 0.44 eV. The atoms then move, by 2.6 amu^½ Å in mass-weighted distance, and give 0.14 eV to phonons, so the emission peaks at 0.29 eV. Of that relaxation, 0.03 eV is the correction for the cell's size, mostly for the ions' polarisation beyond it. The motion and its forces are only those within the cell. By the forces that set off that motion, the phonons' mean energy is 17 meV, and so the Huang–Rhys factor is 8.7. That makes the band 0.12 eV wide at half its height in the cold, and 0.21 eV at 300 K. The two states' parabolas cross 0.15 eV up, which is the classical barrier to capture without light. Any error in HSE06's gap passes into these energies. This capture is at the level (+2/+1), 0.44 eV above the valence-band top and 0.38 eV below the conduction-band bottom. That isn't among the levels above, since the state at a charge of +1 misses being stable by 0.05 eV where it comes nearest. In that state, with one unpaired electron and 48% of the atoms' spin on one Ni, it has 3 Si at 2.21 to 2.56 Å and 5 Sr at 2.86 to 3.91 Å, where Sr had 4 Si at 3.18 to 3.24 Å and 7 Sr at 3.76 to 3.86 Å (of which 2 Sr are now 4.67 to 5.15 Å away and 1 Si is now 4.06 Å away), and lies 1.4 Å off the site, and one Si atom has moved 3.5 Å towards the defect's site, and two Si have formed a bond of 2.45 Å. Stiff modes rule the phonons' mean energy, so the Huang–Rhys factor is a lower bound. This isn't the light of a transition within Ni's own d or f shells, which wasn't calculated. In our tests in GaN, this method's emission peaks were 0.15 to 0.9 eV too low.", "Where Ni has a partly filled d or f shell, its levels are less sure, since r²SCAN misplaces such a shell. The spin isn't settled, since with no unpaired electrons the charge of +2 lies only about 0.05 eV higher than with two.", "The remaining notes are on the crystal's structure and ground state.", "At its size, the gap in r²SCAN is typically 20 to 40% too narrow, by our tests, and can be under half the real one."]}, "run_times": {"this_property": ["Our DFT code, r²SCAN single point (12 atoms, 24 k-points): 4 s on 4 vCPUs (Intel Xeon 6975P-C).", "Our DFT code, HSE06 single point with band energies (12 atoms, 54 k-points, bands at 3 k-points): 86 s on 32 vCPUs (AMD EPYC).", "Our DFT code, r²SCAN single point with band energies (12 atoms, 54 k-points, bands at 4 k-points): 6 s on 4 vCPUs (AMD EPYC 9R45).", "Our DFT code, r²SCAN DFPT Γ-point phonons, permittivity and Born charges with their ground state (12 atoms, 108 k-points, further k-points of its own for the field's response): 5.6 min on 4 vCPUs (Intel Xeon 6975P-C).", "pydefect, finite-size charge corrections, 34 runs: 2 to 3 s each on 4 vCPUs (AMD EPYC), summing to 86 s.", "Its runs, timed or not, include those on the perfect crystal, and any on an element, but not those behind its hull of competing phases."]}}